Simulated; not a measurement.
{"formula": "C17H12ClNO", "space_group": "P-1", "property": "orbital make-up of the electronic states", "method": {"name": "r²SCAN+rVV10, with Löwdin's projections of the states", "program": "our DFT code", "known_error": "In our tests on 61 crystals, our DFT code and VASP agreed within 0.05 eV on a centre and 1 point on a share nine times in ten, but another choice of orbitals often changes a share by 10 to 60% of itself, and typically moves a centre by 0.1 eV, or by 0.3 for an early metal's d and 0.7 for a metal's p."}, "notes": ["Our DFT code projects the states on free atoms' orbitals, made orthogonal by Löwdin's method, and our own script averages over energy, so counts and shares are approximate.", "A shell's centre is the mean energy of the middle 80% of its filled states, over all its element's atoms, and its marks are the means around their 10% and 90% points. Its count includes its share of the bonds, so a formally empty shell has one too.", "Energies are from the valence-band top, and states are counted down to −12 eV. A shell may have gaps between its marks, so its centre is a mean and needn't be a level. Weight in a distant band can pull a mark far out, and the centre too.", "The shares of the highest filled and the lowest empty state are means over any states that are degenerate with them. Those within 0.3 eV can differ, since a flatter band nearby can outweigh that state.", "The rest of the states lies in shells that aren't named, such as most elements' outer s, or in no orbital, as between the atoms.", "The remaining notes are on the crystal's structure and ground state.", "In a crystal of molecules, the gap in r²SCAN+rVV10 was typically 35 to 45% narrower than by G₀W₀ in our tests."], "caution": "Some of these results are doubtful; see the notes after them.", "values": {"filled_shells": {"C 2p": {"electrons_per_atom": 2.8, "centre_eV": -5.01, "lower_mark_eV": -9.7, "upper_mark_eV": -1.1}, "H 1s": {"electrons_per_atom": 0.7, "centre_eV": -6.13, "lower_mark_eV": -10.1, "upper_mark_eV": -3.3}, "O 2p": {"electrons_per_atom": 4.7, "centre_eV": -2.97, "lower_mark_eV": -6.7, "upper_mark_eV": -0.5}, "N 2p": {"electrons_per_atom": 3.7, "centre_eV": -6.39, "lower_mark_eV": -11.0, "upper_mark_eV": -1.4}, "Cl 3p": {"electrons_per_atom": 5.1, "centre_eV": -3.6, "lower_mark_eV": -6.9, "upper_mark_eV": -1.9}}, "shares_within_0.3_eV_of_the_valence_band_top_percent": {"C 2p": 73, "O 2p": 22, "N 2p": 4, "the rest": 1}, "shares_within_0.3_eV_of_the_conduction_band_bottom_percent": {"C 2p": 83, "N 2p": 10, "O 2p": 1, "Cl 3p": 1, "the rest": 4}, "shares_of_the_highest_filled_state_percent": {"C 2p": 77, "O 2p": 18, "N 2p": 3, "the rest": 1}, "shares_of_the_lowest_empty_state_percent": {"C 2p": 83, "N 2p": 10, "Cl 3p": 1, "O 2p": 1, "the rest": 5}}, "structure": {"cell": {"a": 7.114, "b": 8.694, "c": 10.382, "alpha": 93.39, "beta": 95.69, "gamma": 88.73}, "sites": [["C", "2i", 0.0132, 0.2532, 0.0617], ["C", "2i", 0.0336, 0.7374, 0.0731], ["C", "2i", 0.0688, 0.3277, 0.3431], ["C", "2i", 0.0811, 0.3443, 0.857], ["C", "2i", 0.108, 0.3267, 0.4767], ["C", "2i", 0.1697, 0.3269, 0.1221], ["C", "2i", 0.2056, 0.8122, 0.1356], ["C", "2i", 0.2147, 0.8747, 0.2635], ["C", "2i", 0.2163, 0.3287, 0.2632], ["C", "2i", 0.2462, 0.418, 0.9174], ["C", "2i", 0.294, 0.3278, 0.5328], ["C", "2i", 0.3641, 0.822, 0.0673], ["C", "2i", 0.3769, 0.9451, 0.3217], ["C", "2i", 0.4029, 0.3309, 0.3199], ["C", "2i", 0.4405, 0.3294, 0.4536], ["C", "2i", 0.4673, 0.0485, 0.7486], ["C", "2i", 0.4721, 0.109, 0.8754], ["H", "2i", -0.0084, 0.3291, 0.5368], ["H", "2i", 0.0468, 0.3596, 0.7547], ["H", "2i", 0.0765, 0.6667, 0.6995], ["H", "2i", 0.0714, 0.8132, 0.8817], ["H", "2i", 0.0917, 0.8724, 0.3171], ["H", "2i", 0.3253, 0.3313, 0.6373], ["H", "2i", 0.3492, 0.1024, 0.9283], ["H", "2i", 0.3617, 0.7711, 0.9692], ["H", "2i", 0.3806, 0.9963, 0.4194], ["H", "2i", 0.4058, 0.4544, 0.0914], ["H", "2i", 0.4143, 0.6694, 0.5034], ["H", "2i", 0.4809, 0.6671, 0.7398], ["O", "2i", 0.3556, 0.4939, 0.8595], ["N", "2i", 0.2825, 0.4033, 0.0497], ["Cl", "2i", 0.2603, 0.9637, 0.6773]], "relaxed_in": "r²SCAN+rVV10", "starting_structure": "a measured one from the Crystallography Open Database"}, "ground_state": {"method": "r²SCAN+rVV10", "program": "our DFT code", "energy_above_hull_meV_per_atom": 215, "magnetic_order": "none"}, "notes_on_the_results": {"notes": ["What a shell has below the lowest energy that is counted, as in the 2s bands of N, O and F, is left out, so its count can be short. That limit may run through a band here, so the marks and centres of H 1s and N 2p may depend on it.", "The remaining notes are on the crystal's structure and ground state.", "Its volume ends 7% smaller than in the measured structure from which it began. The calculation leaves out thermal and zero-point expansion."]}, "run_times": {"this_property": ["Our DFT code, r²SCAN+rVV10 single point with density of states (64 atoms, 36 k-points, 336-point k-mesh for the density of states): 3.8 min on 16 vCPUs (Intel Xeon)."]}}